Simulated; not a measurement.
{"material": "amorphous B₄₃C₂₆H₂₂N₉ at 2.333 g/cm³", "family": "covalent amorphous films", "design": {"base": "B", "second": "N", "second_percent": 9, "third": "C", "third_percent": 26, "fourth": "H", "fourth_percent": 22, "packing": 89}, "nominal_atomic_percent": {"B": 43.0, "C": 26.0, "H": 22.0, "N": 9.0}, "method": "Learned potentials (NEPs) cooled 6 melts of about 118 atoms (starting temperature 3900 to 4000 K) at 34 to 560 K/ps, at the design's density. Of several coolings of each, the amorphous one of lowest energy was annealed by the learned potential PET-MAD. The amorphous ones were 6 from NEP89. r²SCAN+rVV10 then relaxed each glass's atoms at 0 K. Springs hindered gas molecules from forming while it was hot, and where there is Si they also hinder any O from bonding to C or H. The density is an input. So fast a quench leaves far more dangling bonds than a real film has, and the composition may really crystallise or unmix. VASP then calculated the cells in r²SCAN+rVV10 at one k-point, without spin. A cell counts as relaxed if no force is over 0.15 eV/Å. A learned potential proposes how the ions follow a strain or a field, and directions in which it slides are pinned. That can leave one cell's modulus a fifth too high. The moduli are Voigt's averages, an upper bound. Neighbours are counted within 0.4 Å of the sum of their covalent radii but not across four-membered rings, and their means are over the atoms other than hydrogen. The mean bond length averages each kind of bond's median, and leaves out bonds to hydrogen. The formation energy is from the elements' crystals and molecules, whose runs had their own cutoff and k-meshes, with no correction. The electrons' responses are plain r²SCAN's. The spectrum is of independent electrons on a finer mesh, with the empty bands raised by HSE06's shift. The index is at 633 nm, from ε∞ in a finite field, with that spectrum's dispersion. A defect's absorption can pull a cell's index below √ε∞.", "check_against_measurements": {"summary": "Against measurements on deposited films, at their measured densities, this method's mean error, and its root-mean-square error in a change, were: Young's modulus 15% high and 31% (9 cases, and 4 with no value); index 31% high and 76% (10 cases, and 7 with no value); dielectric constant κ 4% low and 23% (13 cases, and 1 with no value). Over amorphous materials of all sorts, they were 1% high and 2% for 50 bond lengths, and 1% high and 13% for 53 coordination numbers. The index did no better than predicting no change. No formation energy or thermal conductivity was compared.", "properties": {"Young's modulus": {"bar": "missed, with an error in a change of 31%, against a bar of 22% and 143% for predicting no change", "least_change_taken_as_resolved": "37%"}, "dielectric constant κ": {"bar": "missed, with an error in a change of 23%, against a bar of 15% and 40% for predicting no change", "least_change_taken_as_resolved": "27%"}, "mean bond length": {"bar": "missed, with an error in a change of 2.7% among films, against a bar of 2% and 22% for predicting no change", "least_change_taken_as_resolved": "4%"}, "mean coordination number": {"bar": "missed, with an error in a change of 13% (15% among films), against a bar of 10% and 69% for predicting no change", "least_change_taken_as_resolved": "17%"}}, "failed": {"refractive index": "an error in a change of 76%, against a bar of 3.5% and 18% for predicting no change"}}, "caution": "Some of these results are doubtful; see the notes after them.", "density_g_per_cm3": {"mean": 2.333, "standard_error": 0.0, "cells": 6}, "youngs_modulus_gpa": {"mean": 261.916, "standard_error": 4.3, "cells": 4}, "refractive_index": {"mean": 2.83, "standard_error": 0.121, "cells": 3}, "static_dielectric_constant": {"mean": 9.698, "standard_error": 0.408, "cells": 2}, "mean_coordination": {"mean": 4.121, "standard_error": 0.049, "cells": 6}, "mean_bond_length_angstrom": {"mean": 1.616, "standard_error": 0.005, "cells": 6}, "formation_energy_ev_per_atom": {"mean": 0.052, "standard_error": 0.011, "cells": 6}, "pressure_gpa": {"mean": 10.592, "standard_error": 0.445, "cells": 6}, "reuss_lower_bound_on_youngs_modulus_gpa": 247.248, "neighbours": {"B": {"B": {"number": 1.868, "median_distance_angstrom": 1.785}, "C": {"number": 1.625, "median_distance_angstrom": 1.582}, "H": {"number": 0.207, "median_distance_angstrom": 1.289}, "N": {"number": 0.625, "median_distance_angstrom": 1.495}}, "C": {"B": {"number": 2.685, "median_distance_angstrom": 1.582}, "C": {"number": 0.804, "median_distance_angstrom": 1.523}, "H": {"number": 0.511, "median_distance_angstrom": 1.095}, "N": {"number": 0.033, "median_distance_angstrom": 1.404}}, "H": {"B": {"number": 0.404, "median_distance_angstrom": 1.289}, "C": {"number": 0.603, "median_distance_angstrom": 1.095}, "N": {"number": 0.141, "median_distance_angstrom": 1.021}}, "N": {"B": {"number": 2.969, "median_distance_angstrom": 1.495}, "C": {"number": 0.094, "median_distance_angstrom": 1.404}, "H": {"number": 0.344, "median_distance_angstrom": 1.021}}}, "notes_on_the_results": {"remarks": ["Cell 1 gave no ions' response. The learned potential, which proposes the ions' moves, kept sliding into other minima.", "Cell 2 gave no response to a field. Its ε∞ was very uneven or far too large, as a level in the gap can make it, and is left out.", "Cell 5 gave no elastic constants. The learned potential, which proposes the ions' moves, kept sliding into other minima.", "Cell 6 gave no elastic constants. The learned potential, which proposes the ions' moves, kept sliding into other minima.", "Cell 4's response to a field is kept, but is doubtful. Its gap in r²SCAN is under 0.25 eV on the spectrum's finer mesh, and defect levels often inflate such a cell's ε∞, which here is 7.9.", "Where a cell's gap on that mesh is over 0.25 eV, ε∞ is 6.4, 6.4.", "HSE06's highest filled and lowest empty levels at Γ, which may be a defect's, lie 1.51, 0.49, 1.48, 0.90 eV apart in the cells. It puts the six levels on each side of the gap 0.66 eV further apart, on average, than r²SCAN does.", "The cells' own indices are 2.714, 2.713, 3.074.", "These cells' mean spectrum absorbs at the index's wavelength (α is about 80,000 cm⁻¹), so that figure is the real part."]}, "run_times": ["melt and quenches on learned NEPs in LAMMPS, and an anneal on PET-MAD-S 1.6, 6 runs (116 to 119 atoms): 4,823 to 5,318 s each on 4 vCPUs (AMD EPYC, Intel Xeon).", "r²SCAN+rVV10 relaxation in VASP, 6 runs (116 to 119 atoms): 451 to 860 s each on 16 vCPUs (AMD EPYC, Intel Xeon).", "r²SCAN response to a field in VASP, 4 runs (116 to 119 atoms): 404 to 791 s each on 16 vCPUs (AMD EPYC, Intel Xeon).", "r²SCAN+rVV10 force constants in VASP, with no result: 357 s on 16 vCPUs (AMD EPYC).", "r²SCAN+rVV10 elastic constants in VASP, 4 runs (116 to 119 atoms): 731 to 1,162 s each on 16 vCPUs (AMD EPYC, Intel Xeon).", "HSE06 levels in VASP, 4 runs (116 to 119 atoms): 36 to 66 s each on 16 vCPUs (AMD EPYC, Intel Xeon).", "r²SCAN optical spectrum in VASP, 4 runs (116 to 119 atoms): 156 to 265 s each on 16 vCPUs (AMD EPYC, Intel Xeon).", "r²SCAN+rVV10 force constants in VASP, 3 runs (116 to 119 atoms): 506 to 898 s each on 16 vCPUs (AMD EPYC).", "r²SCAN+rVV10 elastic constants in VASP, with no result, 2 runs: 281 to 310 s each on 16 vCPUs (AMD EPYC)."]}